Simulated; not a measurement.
{"formula": "SnTa2O6", "space_group": "C2/c", "property": "band gap", "method": {"name": "HSE06, without phonons or spin–orbit coupling, but for the values that name the coupling", "program": "dft", "known_error": "In our tests on 25 oxides of early transition metals to which it gave 2 to 4 eV, HSE06 missed the measured gap, mostly an edge of absorption, by 0.4 eV on average, and was usually too wide."}, "notes": ["HSE06's band edges were sought on its k-mesh, at points where the ground state's bands lie at or near their edges, and where its own levels pointed to a narrower gap. So a place that symmetry doesn't fix is usually taken from those bands, and is only rough.", "The change that spin–orbit coupling makes to the gap is from HSE06 made self-consistent with it.", "Coordinates of k are in the reciprocal axes of the conventional cell."], "structure": {"cell": {"a": 17.264, "b": 4.87, "c": 5.556, "beta": 91.38}, "sites": [["Sn", "4e", 0, 0.2289, 0.25], ["Ta", "8f", 0.1699, 0.2434, 0.6635], ["O", "8f", 0.073, 0.08, 0.5945], ["O", "8f", 0.1442, 0.4594, 0.9279], ["O", "8f", 0.2188, 0.062, 0.3515]], "relaxed_in": "r²SCAN", "starting_structure": "a calculated one from the Materials Project"}, "values": {"band_gap_eV": 3.06, "gap_type": "indirect, but nearly direct", "valence_top_at": "zone-boundary point k = (1, 0, 0)", "conduction_bottom_at": "near k = (0.89, 0.22, −0.08)", "least_direct_gap_eV": 3.09, "least_direct_gap_at": "near k = (1, 0.11, 0)", "band_gap_with_spin_orbit_eV": 3.03, "least_direct_gap_with_spin_orbit_eV": 3.05}, "ground_state": {"method": "r²SCAN", "program": "dft", "energy_above_hull_meV_per_atom": 0, "band_gap_eV": 2.45, "band_gap_with_spin_orbit_eV": 2.4, "magnetic_order": "none"}, "notes_on_the_results": {"notes": ["The remaining notes are on the crystal's structure and ground state.", "The crystal's relaxation began in space group Cc with 18 atoms in the primitive cell, and ended within 0.03 Å of the higher symmetry of space group C2/c."]}, "run_times": {"this_property": ["HSE06 single point with band energies, 2 runs (18 atoms, bands at 3 k-points): 45 s (25 k-points) and 53 s (36 k-points) on 16 vCPUs (AMD EPYC).", "HSE06+SOC single point with band energies (18 atoms, 25 k-points, bands at 3 k-points): 6.6 min on 16 vCPUs (Intel Xeon).", "Together these used 2.2 vCPU-hours."]}}